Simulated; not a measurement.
{"formula": "KSr3PtO6", "space_group": "R-3c", "property": "band gap", "method": {"name": "HSE06, without phonons or spin–orbit coupling", "program": "The DFT code, with its own PAW data", "known_error": "In our one test on a magnet of a 4d or 5d metal HSE06's gap was about 2 eV wider than the measured one, and in 44 magnetic insulators of 3d metals it missed by 0.7 eV on average."}, "notes": ["HSE06 with spin–orbit coupling isn't set up here for magnets.", "Spin–orbit coupling, which is left out, may change this gap.", "The remaining notes are on the crystal's structure and ground state.", "Without a U, r²SCAN can turn an insulating oxide or halide with moments into a metal.", "The magnetic orders were compared without spin–orbit coupling, which is strong on Pt, and can change which is lowest.", "r²SCAN can give a metal moments that are too large, or that the real one lacks, and can choose the wrong order."], "caution": "Some of these results are doubtful; see the notes after them.", "values": {"band_gap_eV": 0.6, "gap_type": null, "least_direct_gap_eV": null, "band_gap_with_spin_orbit_eV": null, "sizes_of_the_largest_moments_within_atomic_spheres_μB": {"Pt": 0.43}}, "structure": {"cell": {"a": 9.587, "c": 12.313}, "sites": [["K", "6a", 0, 0, 0.25], ["Sr", "18e", 0.3627, 0, 0.25], ["Pt", "6b", 0, 0, 0], ["O", "36f", 0.0272, 0.1869, 0.4083]], "relaxed_in": "r²SCAN", "starting_structure": "a guess, made by putting other elements into another crystal's structure, and relaxing or resizing it with learned potentials"}, "ground_state": {"method": "r²SCAN", "program": "dft", "energy_above_hull_meV_per_atom": 7, "band_gap_eV": 0.0, "band_gap_with_spin_orbit_eV": 0.0, "magnetic_order": "ferromagnetic"}, "notes_on_the_results": {"notes": ["By itself the majority spin has a gap of 4.02 eV, and the minority spin one of 0.60.", "The band edges were sought over the whole zone, but the least direct gap wasn't.", "HSE06's state is the lowest that the DFT code found in a search among other orbitals, spin states and valences, in the ground state's cell and magnetic order.", "It lies 12 meV per atom below the state that HSE06 reaches without a search, which has no gap.", "Its electrons have less symmetry than the structure, which wasn't relaxed in that state.", "A distortion would probably widen the gap.", "The search can miss a lower state, and doesn't try orders of the charges or orbitals that need a larger cell.", "The gap is from a k-mesh of 54 points, and changes by under 1% on one of 128.", "HSE06 can hold up moments and open a false gap in a compound of a 4d or 5d metal that is really a metal, as many ruthenates and molybdates are.", "The structure was relaxed as a metal's, since r²SCAN leaves it no gap.", "The remaining notes are on the crystal's structure and ground state.", "The Pt ions lie on a symmetry axis and, by a rough count from the net moment, may have their d level partly filled. Uniform strains that split it led to no clearly lower state, but no run started from a Jahn–Teller distortion that alternates from ion to ion. So r²SCAN could have missed a gap that needs such a distortion, or an order of the orbitals or charges.", "The ground state's Fermi level lies about 0.2 eV below a gap of about 2.5 eV, with 2 holes between them for every 22 atoms."]}, "run_times": {"this_property": ["HSE06 single point (22 atoms, 54 k-points, spin-polarised): 83 s on 16 vCPUs (Intel Xeon).", "HSE06 search for a lower state of the electrons (22 atoms, 54 k-points, spin-polarised): 43 min on 16 vCPUs (Intel Xeon).", "HSE06 single point with a search for the band edges (22 atoms, 54 k-points, spin-polarised): 98 s on 16 vCPUs (Intel Xeon).", "HSE06 single point with a search for the band edges, on a denser k-mesh (22 atoms, 128 k-points, spin-polarised): 2.8 min on 16 vCPUs (Intel Xeon).", "Together these used 13 vCPU-hours."]}}